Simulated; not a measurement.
{"formula": "Bi3OTe3", "space_group": "P6_3/m", "property": "relaxed structure and formation energy", "method": {"name": "r²SCAN+rVV10", "program": "dft", "known_error": "On compounds with a large volume per atom in our tests, it missed measured formation enthalpies by 0.06 eV per atom and volumes by 1.7% on average. Its competing phases and elements may have used any of our builds. Put on one zero, their energies agreed within 0.13 meV per atom in nine of ten, but about one magnetic run in fifty ended in another state."}, "notes": ["A learned potential took the relaxation's first steps, and DFT finished it. No distortion of lower symmetry was looked for, except any that an order of spins or orbitals brings, so the crystal may be unstable against one.", "The hull is built from a list of measured and predicted phases of these elements, in the same method. Most of those were relaxed by a learned potential and then loosely by DFT, which in a few left the potential's cell as it was.", "Without spin–orbit coupling, which lowers free atoms of Tl, Pb, Bi and Po, the cohesive energy is too high.", "The formation energy is relative to rhombohedral Bi, O₂ molecules and trigonal Te.", "Our list of phases has no other structure of this formula, so none was compared."], "values": {"formation_energy_eV_per_atom": -0.391, "energy_above_hull_meV_per_atom": 133, "cohesive_energy_eV_per_atom": 2.96, "band_gap_eV": 0.0, "states_at_fermi_level_per_eV_per_atom": null, "unenhanced_sommerfeld_coefficient_mJ_per_K2_per_mol_of_atoms": null, "density_g_per_cm3": 7.51, "volume_Å3_per_atom": 32.41, "magnetic_order": "none", "formation_energy_with_spin_orbit_eV_per_atom": -0.321, "band_gap_with_spin_orbit_eV": 0.0, "states_at_fermi_level_with_spin_orbit_per_eV_per_atom": 0.25, "dimensions_of_bonding": 3, "is_polar": false, "nearest_neighbours_Å": {"Bi–O": 2.22, "Bi–Te": 3.04}, "neighbours": {"Bi": "1 O at 2.22 Å and 5 Te at 3.04 to 3.32 Å [BiOTe₅ octahedron, angles 80 to 116°]", "O": "3 Bi at 2.22 Å", "Te": "5 Bi at 3.04 to 3.32 Å"}, "shortest_distances_of_other_pairs_Å": {"Bi–Bi": 3.85}, "lowest_mixture_of_other_formulas": [{"formula": "Bi2Te3", "space_group": "R-3m", "share_of_atoms": 0.476, "formation_energy_eV_per_atom": -0.268, "structure_is_from": "the Materials Project"}, {"formula": "Bi2O2Te", "space_group": "I4/mmm", "share_of_atoms": 0.357, "formation_energy_eV_per_atom": -1.018, "structure_is_from": "the Materials Project"}, {"formula": "Bi4Te3", "space_group": "R-3m", "share_of_atoms": 0.167, "formation_energy_eV_per_atom": -0.202, "structure_is_from": "the Materials Project"}], "energy_above_that_mixture_meV_per_atom": 133}, "structure": {"cell": {"a": 8.992, "c": 6.479}, "sites": [["Bi", "6h", 0.1086, 0.4019, 0.25], ["O", "2c", "1/3", "2/3", 0.25], ["Te", "6h", 0.3808, 0.296, 0.25]], "relaxed_in": "r²SCAN+rVV10", "before_relaxation": {"source": "a calculated one from the Alexandria database", "space_group": "P6_3/m", "cell": {"a": 9.1, "c": 6.561}, "sites": [["Bi", "6h", 0.1054, 0.4024, 0.25], ["O", "2c", "1/3", "2/3", 0.25], ["Te", "6h", 0.3759, 0.2956, 0.25]]}}, "notes_on_the_results": {"notes": ["The values with spin–orbit coupling rest on a further run, with no atom moved. All the others leave it out. In our tests on four compounds of Pb, formation energies lay 0.12 eV per atom below measured enthalpies on average without the coupling, and 0.03 below with it. The coupling's change in the states at the Fermi level is only rough, above all near a band's edge, since its tetrahedra aren't corrected for the bands' curvature.", "Through its 1 O and 5 Te, Bi shares edges with 8 Bi, and corners with 6 Bi (Bi–Te–Bi 124 to 173°).", "No moments survive from a start with parallel spins.", "Its electrons could fill whole bands, but these overlap the next by at least 1.71 eV.", "No value is given for the states at the Fermi level or the Sommerfeld coefficient, since the k-mesh may be too coarse for them."]}, "run_times": {"relaxation_and_ground_state": ["The learned potential PET-MAD, first guess at the structure, which DFT may not use (14 atoms): 12 s on 4 vCPUs (Intel Xeon).", "r²SCAN+rVV10 single point, 4 runs (14 atoms): from 9 s (96 k-points, light settings) to 48 s (96 k-points, spin-polarised, light settings) on 4 vCPUs, summing to 2.0 min.", "r²SCAN+rVV10 relaxation, 2 runs (14 atoms): 88 s (96 k-points, 7 steps) and 90 s (288 k-points, 4 steps) on 4 vCPUs (Intel Xeon).", "r²SCAN+rVV10 single point with band energies (14 atoms, 150 k-points, bands at 84 k-points): 36 s on 4 vCPUs (AMD EPYC 9R45).", "r²SCAN+rVV10 single point with density of states (14 atoms, 80 k-points, 640-point k-mesh for the density of states): 21 s on 4 vCPUs (AMD EPYC 9R45).", "r²SCAN+rVV10+SOC single point with density of states (14 atoms, 80 k-points, 640-point k-mesh for the density of states): 45 s on 16 vCPUs (Intel Xeon 6975P-C).", "Together these used 36 vCPU-minutes."]}}